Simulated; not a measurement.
{"formula": "C22H28Br2N4O2PtS2", "space_group": "P-1", "property": "band gap", "method": {"name": "HSE06, without phonons or spin–orbit coupling, but for the values that name the coupling", "program": "dft", "known_error": ""}, "notes": ["If this gap lies between the filled and the empty d levels of Pt, excitations within that shell can absorb light far below it.", "The change that spin–orbit coupling makes to the gap is from HSE06 made self-consistent with it.", "Coordinates of k are in the reciprocal axes of the conventional cell."], "structure": {"cell": {"a": 8.366, "b": 8.76, "c": 9.72, "alpha": 104.89, "beta": 111.53, "gamma": 97.87}, "sites": [["N", "2i", 0.0826, 0.2737, 0.6726], ["N", "2i", 0.1281, 0.9576, 0.3746], ["H", "2i", 0.0048, 0.2597, 0.5583], ["H", "2i", 0.1545, 0.0477, 0.3316], ["H", "2i", 0.1398, 0.5693, 0.6352], ["H", "2i", 0.1588, 0.5548, 0.1439], ["H", "2i", 0.2167, 0.4825, 0.8704], ["H", "2i", 0.2629, 0.4456, 0.5668], ["H", "2i", 0.2492, 0.7575, 0.0306], ["H", "2i", 0.355, 0.3709, 0.8134], ["H", "2i", 0.3455, 0.5751, 0.415], ["H", "2i", 0.378, 0.2095, 0.4267], ["H", "2i", 0.4181, 0.7378, 0.8733], ["H", "2i", 0.4379, 0.7392, 0.6999], ["H", "2i", 0.4654, 0.0286, 0.8129], ["H", "2i", 0.4578, 0.3844, 0.1956], ["Pt", "1a", 0, 0, 0], ["C", "2i", 0.0252, 0.1622, 0.7252], ["C", "2i", 0.2354, 0.4139, 0.7684], ["C", "2i", 0.2368, 0.9699, 0.5262], ["C", "2i", 0.2567, 0.5211, 0.6728], ["C", "2i", 0.281, 0.6514, 0.2124], ["C", "2i", 0.3328, 0.7636, 0.1484], ["C", "2i", 0.3864, 0.6624, 0.3652], ["C", "2i", 0.4021, 0.1042, 0.6106], ["C", "2i", 0.4236, 0.6611, 0.7678], ["C", "2i", 0.4563, 0.2154, 0.5458], ["C", "2i", 0.491, 0.8845, 0.2358], ["O", "2i", 0.1984, 0.8736, 0.5881], ["S", "2i", 0.1426, 0.1735, 0.9141], ["Br", "2i", 0.0541, 0.247, 0.2181]], "relaxed_in": "r²SCAN+rVV10", "starting_structure": "a measured one from the Crystallography Open Database"}, "values": {"band_gap_eV": 3.24, "gap_type": "indirect, but nearly direct", "valence_top_at": "zone-boundary point k = (0, 0.5, −0.5)", "conduction_bottom_at": "zone-boundary point k = (0.5, 0.5, −0.5)", "least_direct_gap_eV": 3.26, "least_direct_gap_at": "zone-boundary point k = (0.5, 0.5, −0.5)", "band_gap_with_spin_orbit_eV": 3.14, "gap_type_with_spin_orbit": "direct, or nearly so", "least_direct_gap_with_spin_orbit_eV": 3.14}, "ground_state": {"method": "r²SCAN+rVV10", "program": "dft", "energy_above_hull_meV_per_atom": 168, "band_gap_eV": 2.4, "band_gap_with_spin_orbit_eV": 2.24, "magnetic_order": "none"}, "run_times": {"this_property": ["HSE06 single point with band energies (61 atoms, 18 k-points, bands at 6 k-points): 38 s on 32 vCPUs (Intel Xeon).", "HSE06 single point with band energies (61 atoms, 8 k-points, bands at 3 k-points): 19 s on 16 vCPUs (AMD EPYC).", "HSE06+SOC single point with band energies (61 atoms, 8 k-points, bands at 3 k-points): 4.8 min on 32 vCPUs (Intel Xeon).", "Together these used 3.0 vCPU-hours."]}}